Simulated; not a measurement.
{"title": "The residual resistivity of amorphous W80O20", "composition, at.%": {"W": 80.0, "O": 20.0}, "series": ["The residual resistivity of amorphous W–O"], "method": "The Kubo–Greenwood formula, summed by our own script on the levels and velocities of plane-wave PAW DFT in VASP 6.6.1, in r²SCAN, PBEsol and LDA, all on structures that PBEsol relaxed at 520 eV on 2×2×2 k-points. Each method has one self-consistent run on each cell, on 8 other inequivalent k-points, at 400 eV, with a Gaussian smearing of 0.1 eV and the PBE PAW datasets O and W. The runs have no spin, and no moments were tried. A periodic cell conducts perfectly by itself, so each one's conductivity, as a mean over directions, was summed with an added scattering rate η of 0.1 to 0.5 eV (a Lorentzian's half width), and fitted to 1/(ρ + aη) + cη. The result is the cells' mean ρ, and the extrapolation is our own. The atoms are at rest, so it leaves out phonons, as well as grain boundaries, surfaces, spin–orbit coupling and localisation beyond the cell.", "structures found by": "Three glasses of 140 atoms in a cube were quenched on the learned potential PET-MAD-XS, which has no spin, with every mass set to 40 u. Each random packing was held at 4200 K for 4 ps, cooled to 1260 K at a fixed volume, in 20 ps, and then further at zero pressure. The learned potential PET-MAD relaxed its atoms, and PBEsol then relaxed those and its volume. That is a far faster quench than any real one, and a deposited film may be less dense, differently ordered, partly crystalline or of several phases.", "our tests": "We haven't tested the size of the glass's cell, or the speed of its quench.", "lab check": "This method missed its lab check on glasses. r²SCAN (or PBEsol, for one with moments) was off by a factor of 1.5 on average, where our limit for passing is 1.35, against the measured resistivities of 14 amorphous alloys of transition metals with Si, Al or N. It was too low for 12 of them, and sevenfold too low for the richest in Si. It also put two of Ti with Si in the wrong order, among three pairs that differ only in composition. All were of two elements, only one had N, and none had Cu, Ru, Rh, Ir, B, C, O or two transition metals.", "results": {"r²SCAN": {"the residual resistivity, in µΩ·cm": 176, "the same from each cell alone, µΩ·cm": [170, 179, 180], "the same from η of 0.2 to 0.6 eV, µΩ·cm": 174, "states at the Fermi level, per eV and atom": 0.55}, "PBEsol": {"the residual resistivity, in µΩ·cm": 165, "the same from each cell alone, µΩ·cm": [159, 167, 169], "the same from η of 0.2 to 0.6 eV, µΩ·cm": 163, "states at the Fermi level, per eV and atom": 0.6}, "LDA": {"the residual resistivity, in µΩ·cm": 161, "the same from each cell alone, µΩ·cm": [155, 163, 166], "the same from η of 0.2 to 0.6 eV, µΩ·cm": 160, "states at the Fermi level, per eV and atom": 0.61}}, "the methods' range, as % of their mean": 9, "each element's rough share of the states at the Fermi level within the atoms' spheres, in r²SCAN, %": {"W": 96, "O": 4}, "the relaxed cells, in PBEsol": {"density, g/cm³": 17.2, "shortest and typical distance from an atom of the first element to the nearest of the second, Å": {"O–O": [2.28, 2.47], "O–W": [1.85, 2.0], "W–W": [2.42, 2.59]}}, "the first cell": {"vectors, Å": [[12.641, 0.0, 0.0], [0.0, 12.641, 0.0], [0.0, 0.0, 12.641]], "atoms, Å": [["O", 11.01, 0.45, 0.05], ["O", 1.45, 11.02, 2.77], ["O", 4.73, 6.36, 1.08], ["O", 11.69, 11.65, 2.1], ["O", 10.28, 7.87, 6.29], ["O", 12.16, 0.25, 4.34], ["O", 5.48, 3.7, 10.34], ["O", 9.93, 5.35, 5.83], ["O", 9.99, 2.88, 1.77], ["O", 0.87, 2.97, 3.44], ["O", 1.06, 11.77, 12.41], ["O", 0.99, 2.08, 12.19], ["O", 3.51, 8.46, 8.49], ["O", 6.0, 5.81, 11.72], ["O", 0.0, 3.87, 0.9], ["O", 7.69, 3.88, 11.21], ["O", 12.2, 4.88, 5.11], ["O", 1.27, 9.07, 7.6], ["O", 11.05, 2.39, 4.67], ["O", 1.39, 8.13, 9.7], ["O", 8.92, 4.97, 0.5], ["O", 0.88, 0.74, 1.99], ["O", 6.66, 4.73, 1.43], ["O", 5.81, 6.32, 3.71], ["O", 7.24, 7.35, 1.88], ["O", 11.6, 5.02, 2.92], ["O", 8.14, 7.56, 12.18], ["O", 10.69, 3.34, 12.09], ["W", 12.31, 10.24, 8.15], ["W", 6.45, 7.56, 11.04], ["W", 4.14, 8.48, 10.43], ["W", 8.25, 8.3, 6.55], ["W", 0.71, 1.79, 5.19], ["W", 5.18, 7.92, 2.28], ["W", 2.35, 6.52, 5.8], ["W", 1.46, 2.3, 7.75], ["W", 0.83, 8.27, 4.46], ["W", 2.66, 0.05, 2.58], ["W", 5.03, 9.12, 7.19], ["W", 12.4, 9.82, 2.58], ["W", 10.49, 9.05, 0.63], ["W", 2.6, 3.57, 11.67], ["W", 12.41, 4.25, 11.43], ["W", 0.75, 7.05, 7.9], ["W", 6.59, 9.37, 4.76], ["W", 1.69, 6.58, 10.95], ["W", 9.66, 4.19, 10.48], ["W", 11.57, 12.11, 6.16], ["W", 7.94, 5.63, 6.57], ["W", 10.48, 10.46, 10.39], ["W", 11.79, 6.69, 5.78], ["W", 7.84, 1.88, 11.16], ["W", 4.63, 11.17, 5.16], ["W", 2.82, 9.77, 1.98], ["W", 2.8, 3.9, 6.23], ["W", 7.76, 7.15, 3.85], ["W", 5.88, 3.9, 12.38], ["W", 9.74, 10.7, 7.62], ["W", 9.36, 10.66, 4.98], ["W", 6.83, 4.68, 4.55], ["W", 11.91, 7.0, 2.44], ["W", 7.37, 11.88, 4.03], ["W", 4.21, 11.67, 7.78], ["W", 2.43, 0.57, 12.01], ["W", 7.23, 2.81, 6.83], ["W", 5.63, 7.06, 5.77], ["W", 1.49, 4.59, 9.3], ["W", 10.4, 1.46, 11.08], ["W", 10.68, 8.21, 8.27], ["W", 5.11, 0.73, 3.22], ["W", 1.31, 2.47, 1.49], ["W", 9.28, 3.3, 5.15], ["W", 2.96, 2.8, 3.55], ["W", 7.72, 9.35, 2.22], ["W", 0.61, 1.62, 10.25], ["W", 1.12, 5.02, 3.86], ["W", 9.72, 7.74, 10.92], ["W", 6.06, 10.26, 9.65], ["W", 3.38, 7.58, 0.21], ["W", 2.23, 10.01, 9.16], ["W", 9.71, 5.54, 3.75], ["W", 6.01, 0.52, 5.99], ["W", 5.03, 2.84, 5.1], ["W", 5.14, 10.54, 2.73], ["W", 3.99, 5.34, 4.13], ["W", 11.67, 3.08, 9.05], ["W", 6.43, 0.62, 8.83], ["W", 9.03, 1.21, 1.97], ["W", 3.03, 0.66, 5.52], ["W", 3.54, 6.38, 8.28], ["W", 8.19, 9.13, 9.11], ["W", 7.07, 10.97, 7.06], ["W", 0.53, 11.65, 10.38], ["W", 8.75, 0.42, 6.61], ["W", 3.9, 2.16, 0.98], ["W", 0.21, 4.46, 6.93], ["W", 11.17, 2.0, 6.77], ["W", 1.12, 5.61, 0.79], ["W", 3.0, 0.81, 9.34], ["W", 9.76, 11.17, 2.42], ["W", 7.2, 4.17, 9.15], ["W", 11.78, 11.15, 0.12], ["W", 11.55, 9.51, 5.68], ["W", 11.17, 0.2, 8.85], ["W", 1.17, 12.37, 7.62], ["W", 5.31, 9.71, 0.02], ["W", 8.51, 12.0, 9.64], ["W", 6.26, 7.05, 8.53], ["W", 4.92, 1.7, 11.1], ["W", 11.62, 6.67, 12.18], ["W", 7.12, 11.65, 1.36], ["W", 3.74, 8.7, 4.51], ["W", 6.52, 12.17, 11.49], ["W", 10.18, 8.5, 3.49], ["W", 2.33, 10.16, 6.32], ["W", 0.75, 8.41, 0.6], ["W", 4.54, 1.96, 7.52], ["W", 2.29, 7.17, 2.74], ["W", 2.38, 10.15, 12.03], ["W", 3.85, 3.68, 9.12], ["W", 7.44, 1.94, 3.98], ["W", 4.12, 11.48, 10.55], ["W", 11.53, 5.94, 9.41], ["W", 9.2, 12.03, 12.41], ["W", 4.43, 12.2, 0.63], ["W", 10.8, 4.67, 1.13], ["W", 5.24, 4.81, 7.08], ["W", 8.75, 6.39, 8.92], ["W", 5.52, 3.48, 2.52], ["W", 1.16, 11.6, 4.69], ["W", 8.32, 4.01, 2.21], ["W", 8.97, 2.02, 8.73], ["W", 9.19, 6.89, 1.27], ["W", 12.43, 8.81, 10.77], ["W", 10.06, 0.65, 4.25], ["W", 3.45, 4.88, 1.4], ["W", 4.16, 5.68, 10.82], ["W", 6.68, 1.47, 0.98], ["W", 9.93, 4.29, 7.66], ["W", 7.96, 9.7, 11.85]]}, "run_times": ["melting and quenching, on the learned potential PET-MAD-XS, 3 runs (140 atoms): 1,869 to 1,886 s each on 4 vCPUs (AMD EPYC).", "relaxations with the learned potential PET-MAD, and not DFT, 3 runs (140 atoms): 51 to 79 s each on 4 vCPUs (AMD EPYC).", "PBEsol relaxation, in VASP, 5 runs (140 atoms): 1,109 to 2,970 s each on 32 vCPUs (AMD EPYC).", "r²SCAN single point with optical matrix elements, in VASP, 3 runs (140 atoms): 1,005 to 1,494 s each on 32 vCPUs (AMD EPYC, Intel Xeon).", "PBEsol single point with optical matrix elements, in VASP, 3 runs (140 atoms): 666 to 846 s each on 32 vCPUs (AMD EPYC, Intel Xeon).", "LDA single point with optical matrix elements, in VASP, 3 runs (140 atoms): 675 to 1,314 s each on 32 vCPUs (AMD EPYC, Intel Xeon)."]}